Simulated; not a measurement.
{"formula": "CaBi2NbO8", "space_group": "Cmmm", "property": "Bader charges", "method": {"name": "r²SCAN, with Bader's analysis of the density", "program": "our DFT code", "known_error": "In our tests on over 100 crystals, our DFT code's and VASP's mean charges of an element differed by 0.01 e in the median, and by about 0.3 e at most, in perchlorates, where our DFT code's match a calculation with all the electrons."}, "notes": ["A Bader charge is not an oxidation state: in a salt it's usually smaller, and in an alloy it also counts how the atoms share the space.", "Our own script averages the atoms' charges, and gives any maximum of the density on a bond between two like atoms of a non-metal or metalloid to those atoms.", "Electrons between the atoms, as in an electride, count as an atom's unless the density has a maximum there.", "The values leave out spin–orbit coupling."], "caution": "The crystal's structure or ground state is in some doubt; see the notes after the results.", "values": {"mean_charges_e": {"Ca": 1.62, "Bi": 2.44, "Nb": 2.87, "O": -1.17}, "mean_basin_volumes_Å3": {"Ca": 11.6, "Bi": 14.3, "Nb": 9.2, "O": 14.6}}, "structure": {"cell": {"a": 6.92, "b": 7.103, "c": 6.762}, "sites": [["Ca", "2a", 0, 0, 0], ["Bi", "4l", 0, 0.5, 0.252], ["Nb", "2d", 0, 0, 0.5], ["O", "4i", 0, 0.3172, 0], ["O", "4j", 0, 0.2935, 0.5], ["O", "8o", 0.19, 0, 0.2846]], "relaxed_in": "r²SCAN", "starting_structure": "a calculated one from the Alexandria database"}, "ground_state": {"method": "r²SCAN", "program": "our DFT code", "energy_above_hull_meV_per_atom": 89, "magnetic_order": "none"}, "notes_on_the_results": {"notes": ["The remaining notes are on the crystal's structure and ground state.", "By the formula's charges, its Bi has a partly filled s shell, so in the real crystal those ions may split into two valences and open a gap. In our tests BaBiO₃, SrBiO₃ and BiO₂ were metals with one Bi site, but had gaps in lower forms with two."]}, "run_times": {"this_property": ["Our DFT code, r²SCAN single point with Bader charges (12 atoms, 500 k-points): 38 s on 4 vCPUs (Intel Xeon)."]}}